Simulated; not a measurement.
{"formula": "Cu2SiSe0.312S2.688", "space_group": "Cc", "property": "random alloy", "of": {"alloy": "Cu2Si(Se1-xSx)3", "x": 0.896}, "method": {"name": "r²SCAN on a special quasirandom cell of 96 atoms, at 0 K and without the entropy of mixing; the gap is HSE06's without spin–orbit coupling, self-consistent on one k-point, plus what a dense mesh adds in the end members, and with degenerate band edges averaged", "program": "The DFT code, and icet 4.0 for the arrangement", "known_error": "In our tests on 80 compounds of Cu or Ag, HSE06 missed the measured gap by 0.35 eV on average, and was usually too narrow; in 15 alloys, mostly of tetrahedral semiconductors, its bowing was 0.2 eV off on average."}, "notes": ["A point with no name holds a band edge of an end member, and in the alloy may lie on a valley's slope.", "The distances are means over each shared site's 4 nearest atoms.", "Se could take 3 kinds of site, and which it prefers wasn't sought.", "Coordinates of k are in the reciprocal axes of the conventional cell."], "caution": "Some of these results are doubtful; see the notes after them.", "values": {"band_gap_eV": 2.33, "band_gap_with_spin_orbit_eV": 2.32, "gap_type": null, "valence_top_at": "Γ", "conduction_bottom_at": "Γ", "gaps_to_the_conduction_edge_at_other_points_eV": {"zone-boundary point k = (0, 1, 0)": 2.58, "near k = (0.6, 0, −0.59)": 2.62, "zone-boundary point k = (0.5, 0.5, −0.5)": 2.63}, "bowing_at_this_x_eV": 0.19, "end_members_gaps_in_this_structure_eV": {"Cu2SiSe3": 1.4, "Cu2SiS3": 2.46}, "mixing_energy_meV_per_atom": 3.2, "interaction_parameter_eV_per_shared_site": 0.069, "formation_energy_eV_per_atom": -0.527, "density_g_per_cm3": 4.15, "volume_Å3_per_atom": 17.74, "volume_above_vegards_law_percent": 0.0, "mean_nearest_neighbour_distances_Å": {"Cu–Se": 2.41, "Cu–S": 2.29, "Si–Se": 2.3, "Si–S": 2.17}}, "structure": {"cell": {"a": 6.345, "b": 11.166, "c": 6.332, "beta": 108.37}, "sites": [["Cu", "4a", 0, 0.0868, 0], ["Cu", "4a", 0.0016, 0.254, 0.4987], ["Si", "4a", 0.0235, 0.4152, 0.0215], [{"Se": 0.104, "S": 0.896}, "4a", 0.3735, 0.4159, 0.1185], [{"Se": 0.104, "S": 0.896}, "4a", 0.388, 0.0763, 0.1452], [{"Se": 0.104, "S": 0.896}, "4a", 0.3838, 0.2392, 0.6193]], "relaxed_in": "r²SCAN", "starting_structure": "one between the relaxed Cu2SiSe3 and Cu2SiS3, both begun in the structure of Cu2SiSe3, which is a calculated one from the Materials Project"}, "ground_state": {"method": "r²SCAN", "program": "dft", "energy_above_hull_meV_per_atom": 11}, "notes_on_the_results": {"notes": ["The direct and indirect gaps are too close to tell which is the smaller.", "Among measured and predicted phases the hull is of Cu5Si2S7 (C2), Cu2SiSeS2 (Cc), SiS2 (Ibam) and Cu4Si (P2_13), and lies 8 meV per atom below the end members in this structure, from which the mixing energy is taken.", "The structure is the supercell's average, in Cu2SiSe3's symmetry, and the atoms lie up to 0.20 Å from its sites. A learned potential took the relaxation's first steps, and DFT finished it.", "The formation energy is relative to fcc Cu, diamond Si, orthorhombic S₈ and trigonal Se.", "The Cu₅Si₂S₇ on the hull lies 8 meV per atom below a measured form, which is in space group Cc (COD 2107232)."]}, "run_times": {"this_property": ["r²SCAN single point, 3 runs (12 atoms): from 42 s (180 k-points) to 62 s (192 k-points) on 4 vCPUs (Intel Xeon), summing to 2.5 min.", "r²SCAN relaxation (12 atoms, 80 k-points, 4 steps): 22 s on 4 vCPUs (AMD EPYC 9R45).", "r²SCAN single point with band energies, 2 runs (12 atoms, 96 k-points): 18 s (bands at 5 k-points) and 78 s (bands at 150 k-points) on 4 vCPUs.", "The learned potential PET-MAD, first guess at the structure, which DFT may not use (12 atoms): 15 s on 4 vCPUs (Intel Xeon).", "r²SCAN single point, 4 runs (12 atoms): from 15 s to 31 s (both of those: 64 k-points) on 4 vCPUs (AMD EPYC), summing to 89 s.", "r²SCAN relaxation (12 atoms, 45 k-points, 5 steps): 20 s on 4 vCPUs (AMD EPYC).", "r²SCAN relaxation (96 atoms, 2×2×2 k-mesh, 4 steps): 84 s on 16 vCPUs (AMD EPYC).", "r²SCAN single point with band energies, 2 runs: 12 s (12 atoms, 45 k-points, bands at 118 k-points) and 47 s (96 atoms, 1 k-point, bands at 7 k-points) on 16 vCPUs (AMD EPYC).", "r²SCAN single point with band energies, 3 runs (12 atoms): from 7 s (8 k-points, bands at 5 k-points) to 15 s (45 k-points, bands at 22 k-points) on 4 vCPUs (AMD EPYC), summing to 33 s.", "The learned potential PET-MAD, relaxations of the shaken end members, with the choice of their supercell (96 atoms): 79 s on 4 vCPUs (AMD EPYC).", "HSE06 single point with band energies, 4 runs (12 atoms, bands at 5 k-points): from 21 s (8 k-points) to 61 s (4×4×4 k-mesh) on 16 vCPUs (AMD EPYC), summing to 2.5 min.", "icet and the learned potential PET-MAD, search for a special quasirandom structure, and its relaxation to start DFT from (96 atoms): 1.8 min on 4 vCPUs (AMD EPYC).", "r²SCAN+SOC single point with band energies, 2 runs (12 atoms, 8 k-points, bands at 5 k-points): 20 to 34 s each on 4 vCPUs (AMD EPYC).", "HSE06 single point with unfolded bands (96 atoms, 1 k-point, bands at 5 k-points): 62 min on 16 vCPUs (AMD EPYC).", "Together these used 19 vCPU-hours.", "Its runs, timed or not, include those on its pure end members."]}}